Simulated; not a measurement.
{"formula": "Ag8Se6S", "space_group": "Pm-3", "property": "relaxed structure and formation energy", "method": {"name": "r²SCAN+rVV10", "program": "dft"}, "notes": ["A learned potential took the relaxation's first steps, and DFT finished it. No distortion of lower symmetry was looked for, except any that an order of spins or orbitals brings, so the crystal may be unstable against one.", "The hull is built from a list of measured and predicted phases of these elements, in the same method. Most of those were relaxed by a learned potential and then loosely by DFT, which in a few left the potential's cell as it was.", "In our tests the cohesive energies of 22 transition metals missed by 0.4 eV per atom on average, and a compound carries its elements' errors in proportion.", "The formation energy is relative to fcc Ag, trigonal Se and orthorhombic S₈.", "Our list of phases has no other structure of this formula, so none was compared.", "r²SCAN+rVV10 puts Cu's and Ag's filled d levels too high, so such a compound's gap is typically 0.6 to 1.1 eV too narrow, and can close."], "caution": "Some of these results are doubtful; see the notes after them.", "structure": {"cell": {"a": 7.115}, "sites": [["Ag", "8i", 0.2169, 0.2169, 0.2169], ["Se", "6f", 0.33, 0, 0.5], ["S", "1a", 0, 0, 0]], "relaxed_in": "r²SCAN+rVV10", "before_relaxation": {"source": "a calculated one from the Alexandria database", "space_group": "Pm-3", "cell": {"a": 7.218}, "sites": [["Ag", "8i", 0.2174, 0.2174, 0.2174], ["Se", "6f", 0.3303, 0, 0.5], ["S", "1a", 0, 0, 0]]}}, "values": {"formation_energy_eV_per_atom": -0.019, "energy_above_hull_meV_per_atom": 92, "cohesive_energy_eV_per_atom": 2.99, "band_gap_eV": 0.2, "gap_is_direct": true, "least_direct_gap_eV": 0.2, "density_g_per_cm3": 6.31, "volume_Å3_per_atom": 24.01, "magnetic_order": "none", "dimensions_of_bonding": 3, "is_polar": false, "nearest_neighbours_Å": {"Se–Se": 2.42, "Ag–Se": 2.66, "Ag–S": 2.67}, "neighbours": {"Ag": "3 Se at 2.66 Å, 1 S at 2.67 Å and 3 Ag at 3.09 Å [AgSe₃S tetrahedron, angles 106 to 113°]", "Se": "1 Se at 2.42 Å and 4 Ag at 2.66 Å", "S": "8 Ag at 2.67 Å"}, "lowest_mixture_of_other_formulas": [{"formula": "Ag2Se", "space_group": "P2_12_12_1", "share_of_atoms": 0.6, "formation_energy_eV_per_atom": -0.125, "structure_is_from": "the Materials Project"}, {"formula": "AgSe2", "space_group": "Pa-3", "share_of_atoms": 0.3, "formation_energy_eV_per_atom": -0.088, "structure_is_by_analogy": true}, {"formula": "AgS2", "space_group": "Pa-3", "share_of_atoms": 0.1, "formation_energy_eV_per_atom": -0.093, "structure_is_by_analogy": true}], "energy_above_that_mixture_meV_per_atom": 92}, "notes_on_the_results": {"notes": ["With a gap as narrow as this crystal's, r²SCAN+rVV10 can put the wrong valley lowest, as it does in Ge.", "Through its 3 Se and 1 S, Ag shares edges with 3 Ag, and corners with 10 Ag (Ag–Se/S–Ag 98 to 180°).", "No moments survive from a start with parallel spins.", "The band gap is direct, at X."], "on_the_method": {"known_error": "On compounds with a large volume per atom in our tests, it missed measured formation enthalpies by 0.06 eV per atom and volumes by 1.7% on average. Its competing phases and elements may have used any of our builds. Put on one zero, their energies agreed within 0.13 meV per atom in nine of ten, but about one magnetic run in fifty ended in another state."}}, "run_times": {"relaxation_and_ground_state": ["The learned potential PET-MAD, first guess at the structure, which DFT may not use (15 atoms): 12 s on 4 vCPUs (Intel Xeon).", "r²SCAN+rVV10 single point, 3 runs (15 atoms): from 16 s (108 k-points) to 22 s (128 k-points) on 4 vCPUs (Intel Xeon), summing to 57 s.", "r²SCAN+rVV10 relaxation (15 atoms, 54 k-points, 5 steps): 5 s on 16 vCPUs (AMD EPYC).", "r²SCAN+rVV10 single point with band energies (15 atoms, 54 k-points, bands at 37 k-points): 5 s on 16 vCPUs (AMD EPYC).", "r²SCAN+rVV10 single point with band energies (15 atoms, 54 k-points, bands at 4 k-points): 16 s on 4 vCPUs (Intel Xeon).", "Together these used 8.3 vCPU-minutes."]}}